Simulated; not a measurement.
{"material": "rutile TiO₂, as a (110) film at 0% biaxial strain", "wanted": "its permittivity, soft modes and gap, as a capacitor's dielectric", "series": ["rutile TiO₂, as a (110) film under biaxial strain: the strain changes", "rutile TiO₂, as a (hkl) film at 0% biaxial strain: the film's plane changes"], "method": "Plane-wave PAW DFT in VASP 6.6.1 (a patched build, r10), at 0 K and without spin, in a neutral periodic cell, Ti₈O₁₆. It has a cutoff of 600 eV, mostly the GW potentials, a correction for Pulay stress, and 16 k-points, moved a quarter of a step off Γ. The learned potential PET-MAD searched for distortions from 33 shaken starts, and PBEsol relaxed its lowest minimum. Each functional relaxed the atoms and the lattice itself, and went on downhill wherever a vibration at Γ was unstable, alone or with a strain, whose stiffness was taken from the learned potential. So only distortions with this cell's period were tried. The film is a bulk cell with no surfaces, which can stretch and shear out of its plane. Its strain is counted from the stress-free cell's lattice in the same functional, made tetragonal at its own volume, and is positive in tension. Force constants are by central differences: along all 69 directions in PBEsol, and along the soft and polar ones (14 in r²SCAN+rVV10 and 14 in the LDA) in the others, with PBEsol's between the rest. Optical permittivities and Born charges are by perturbation theory, which VASP doesn't have for meta-GGAs. So each permittivity that is labelled r²SCAN+rVV10 has that functional's structure and forces, but PBEsol's optical part and Born charges on that structure. For fields of 1 MV/cm, the atoms are relaxed at fixed strain under the field's forces on their zero-field Born charges, with the symmetry that the field leaves. Gaps are on a finer mesh through Γ. A hybrid's is for the r²SCAN+rVV10 structure, as PBEsol's gap there plus the hybrid's change from it on a coarse mesh. The dielectric-dependent hybrid is PBE0 with its share of exact exchange set to 1 over PBEsol's mean optical permittivity there. G₀W₀'s gap is likewise PBEsol's plus its change, from PBEsol's orbitals in the primitive cell, with full-frequency screening and the basis extrapolated from cutoffs of 250 and 400 eV.", "definitions": "Permittivities are relative and at fixed strain, for one domain with classical ions at 0 K, and have no part from moving walls, hopping defects or carriers. a, b and c are the conventional axes of the ideal rutile structure, as this cell deforms them. Where it shears them, values along a, b and c are along the three perpendicular directions that lie nearest to them. A mean is a third of the trace. A numerical range is for every force constant being 0.1 eV/Å² stiffer or softer, and a permittivity is given as over a value where a direction that carries a dipole is too flat to resolve. The permittivity between two fields is the change in electric displacement over the change in field, each applied to the relaxed cell. An axis's soft mode is the lowest transverse vibration that gives at least a tenth of the ions' permittivity along it, or else the one that gives most. Where several give about a tenth, a slight change in the forces can change which that is. Even with no strain, a film's plane can split equal vibrations, and so their share. Vibrations within 5 per cm of each other count as one. A negative frequency is an imaginary one. A polar distortion is one that allows a polarisation which the ions on their ideal sites wouldn't, and may be only a dopant's off-centring. Shifts are from the nearest ideal sites, less the anions' mean shift. Their polarisation has no part from the electrons, and includes that of the atoms that move around a dopant or vacancy, which isn't ferroelectricity. Space groups hold within 0.012 Å, and coordinations are Hoppe's effective ones. A cell's framework is the bonds of the cations on Ti's sites, up to 1.3 times each one's mean length. The cell counts as its phase while it keeps most of the ideal framework's bonds, gains few others, and keeps roughly its shape, so it may be tilted, distorted, or rebuilt around a dopant.", "known_errors": ["Against measurements, where the first method is judged by marks that were set beforehand. In these checks alone, a cell with any polar distortion counts as having a 1/ε of 0, since none of the measured crystals is ferroelectric.", "1/ε of rutile, anatase, SnO₂ and GeO₂ at room temperature, in r²SCAN+rVV10, PBEsol and the LDA: 7 values are off by a mean 27%, 31% and 21%, or with signs −23%, −31% and −19% (mark 20%). That misses.", "1/ε of rutile, titanates and BaZrO₃ under 50 K, in r²SCAN+rVV10, PBEsol and the LDA: 6 values are off by a mean 32%, 49% and 31%, or with signs −27%, −49% and −2.7% (mark 20%). That misses.", "1/ε between undoped oxides or their axes, in r²SCAN+rVV10, PBEsol and the LDA: 20 changes are off by 23%, 24% and 26% of their mean size (mark 50%); the sign is right in 20, 20 and 20 of 20 (mark 80%). That passes. Scored again afterwards, with each polar cell's own permittivity: 20 changes are off by 24%, 26% and 26% of their mean size; the sign is right in 20, 19 and 20 of 20.", "Anatase's soft mode under strain, with no measurement on strained rutile, in r²SCAN+rVV10, PBEsol and the LDA: 3 changes are off by 113%, 121% and 62% of their mean size (mark 50%); the sign is right in 3, 3 and 3 of 3 (mark 100%). That misses.", "SrTiO₃'s permittivity between ±1 MV/cm at room temperature, from a fit that is probably extrapolated, and which of two directions in rutile a field lowers more, in r²SCAN+rVV10, PBEsol and the LDA: 1 value is off by 39%, 54% and 17%, or with signs 39%, 54% and 17% (mark 30%); the sign is right in 1, 1 and 1 of 1 (mark 100%). That misses.", "Undoped oxides' soft modes at room temperature, in r²SCAN+rVV10, PBEsol and the LDA: 11 values are off by a mean 17%, 27% and 15%, or with signs −14%, −27% and −9% (mark 15%). That misses.", "Lattice constants from rutile to RuO₂, IrO₂ and SnO₂, in r²SCAN+rVV10, PBEsol and the LDA: 6 changes are off by 10%, 17% and 16% of their mean size (mark 20%); the sign is right in 6, 6 and 6 of 6 (mark 100%). That passes.", "Undoped oxides' lattice constants at room temperature, in r²SCAN+rVV10, PBEsol and the LDA: 12 values are off by a mean 0.2%, 0.3% and 1.2%, or with signs −0.2%, −0.3% and −1.2% (mark 0.5%). That passes.", "Undoped oxides' optical permittivity, which for the first method is PBEsol's on its structure, in r²SCAN+rVV10, PBEsol and the LDA: 7 values are off by a mean 15%, 16% and 15%, or with signs 15%, 16% and 15% (mark 10%). That misses.", "Undoped oxides' gaps, mostly optical ones, in HSE06, the dielectric-dependent hybrid, r²SCAN+rVV10, PBEsol and the LDA: 18 values are off by a mean 8%, 6%, 29%, 42% and 40%, or with signs −2.6%, 3.0%, −29%, −42% and −40% (mark 10%); 11 changes are off by 38%, 20%, 38%, 48% and 43% of their mean size (mark 50%); the sign is right in 10, 11, 10, 9 and 10 of 11 (mark 80%). That passes.", "Undoped rutile TiO₂ is much too soft here. Its permittivity in r²SCAN+rVV10 is about 270 along a and 440 along c, against a measured 90 and 167 at room temperature, and 115 and 251 at 4 K (Samara and Peercy). So it probably turns polar too readily with strain or dopants. In PBEsol even the stress-free crystal distorts, by its vibration at (½, ½, ¼), which the real one doesn't.", "A ferroelectric cell's permittivity is that of one frozen domain. So a dopant or strain that makes it more polar can lower it here, and yet raise it at room temperature, by bringing the Curie point nearer. No such permittivity has a check against measurements.", "A finer k-mesh moved a soft mode's force constant by up to 0.1 eV/Å² in rutile, anatase and SrTiO₃, which is about 3% of a permittivity of 100, and 30% of one of 1,000. Equivalent axes can differ by as much. Four cases were repeated whole on finer meshes, which moved their gaps by under 1%.", "In the first 63 repeats in Quantum ESPRESSO, with other potentials, PBEsol's 1/ε differed by a median 3%. Soft crystals differed more: KTaO₃'s permittivity was about 330 here and 2,500 there, and BaO's 109 and 75.", "The learned potential slightly favours polar forms. Of the first 135 cells that were searched again from another seed, two ended lower, by 1 and 4 meV per formula unit. "], "doubts": ["Some of these results are doubtful; see the notes after them."], "static_permittivity_normal_to_the_film": {"r²SCAN+rVV10": 271, "PBEsol": 291, "LDA": 196}, "static_permittivity_along_a_b_c": {"r²SCAN+rVV10": [271, 271, 436], "PBEsol": [292, 292, 900], "LDA": [196, 196, 336]}, "mean_static_permittivity": {"r²SCAN+rVV10": 326, "PBEsol": 494, "LDA": 243}, "optical_permittivity_along_a_b_c": {"PBEsol on the r²SCAN+rVV10 structure": [7.4, 7.4, 8.85], "PBEsol": [7.29, 7.29, 8.8], "LDA": [7.44, 7.44, 8.87]}, "normal to the film": {"static_permittivity's_numerical_range": {"r²SCAN+rVV10": [253, 292], "PBEsol": [269, 317], "LDA": [186, 206]}, "permittivity_between_fields_of_±1_MV_per_cm": {"r²SCAN+rVV10": 193, "PBEsol": 225, "LDA": 163}, "polarisation_gained_in_each_field_uC_per_cm2": {"r²SCAN+rVV10": [17.04, 17.04], "PBEsol": [19.83, 19.83], "LDA": [14.35, 14.35]}, "energy_stored_in_each_field_J_per_cm3": {"r²SCAN+rVV10": [7.27, 7.27], "PBEsol": [7.53, 7.53], "LDA": [6.54, 6.54]}}, "soft_mode_along_a_b_c_per_cm": {"r²SCAN+rVV10": [110, 110, 106], "PBEsol": [104, 104, 73], "LDA": [129, 129, 123]}, "its_share_of_the_ions'_permittivity": {"r²SCAN+rVV10": [0.99, 0.99, 1.0], "PBEsol": [1.0], "LDA": [0.97, 0.97, 1.0]}, "the_cell's_lowest_and_highest_optical_vibration_per_cm": {"PBEsol": [-7, 795]}, "gap_eV": {"r²SCAN+rVV10": 2.21, "PBEsol": 1.87, "LDA": 1.84, "HSE06": 3.4, "dielectric-dependent hybrid": 3.0, "G₀W₀": 3.56}, "dielectric-dependent_hybrid's_share_of_exact_exchange": 0.127, "space_group": {"r²SCAN+rVV10": "P4_2/mnm", "PBEsol": "I2_12_12_1", "LDA": "P4_2/mnm"}, "a_b_c_A": {"r²SCAN+rVV10": [4.584, 4.584, 2.951], "PBEsol": [4.593, 4.593, 2.939], "LDA": [4.552, 4.552, 2.919]}, "angles_deg": {"r²SCAN+rVV10": [90.0, 90.0, 90.0], "PBEsol": [90.0, 90.0, 90.0], "LDA": [90.0, 90.0, 90.0]}, "volume_per_formula_unit_A3": {"r²SCAN+rVV10": 31.0, "PBEsol": 31.0, "LDA": 30.24}, "mean_polar_shift_of_Ti_along_a_b_c_A": {"r²SCAN+rVV10": [0.0, 0.0, 0.0], "PBEsol": [0.0, 0.0, 0.0], "LDA": [0.0, 0.0, 0.0]}, "saddles_that_it_left": {"PBEsol": ["P4_2/mnm, with a vibration of 28i per cm, for a gain of 0.05 meV per formula unit", "Imma, with a vibration of 24i per cm, for a gain of 0.02 meV per formula unit"]}, "as_a_film": {"normal_along_a_b_c": [0.71, 0.71, 0.0], "mean_stress_in_the_plane_GPa": {"r²SCAN+rVV10": 0.0, "PBEsol": 0.0, "LDA": 0.0}, "energy_over_the_stress-free_cell_meV_per_formula_unit": {"r²SCAN+rVV10": 0.0, "PBEsol": 0.0, "LDA": 0.0}}, "what_explains_them_in_r²SCAN+rVV10": {"by_element": {"Ti": {"mean_bond_A": 1.954, "shortest_bond_A": 1.945, "coordination": 6.0, "largest_shift_A": 0.0, "mean_PBEsol_born_charge_along_a_b_c_e": [6.29, 6.29, 7.65]}, "O": {"largest_shift_A": 0.0, "mean_PBEsol_born_charge_along_a_b_c_e": [-3.14, -3.14, -3.83]}}, "framework's_bonds": {"ideal": 48, "lost": 0, "new": 0}, "valence_edge": {"over_the_mean_potential_at_the_oxygen_cores_eV": 122.78, "elements'_shares": {"O": 0.97}}, "conduction_edge": {"over_the_mean_potential_at_the_oxygen_cores_eV": 124.99, "elements'_shares": {"Ti": 0.96}}}, "changes": {"from": "rutile TiO₂, stress-free", "1000 over the mean static permittivity": {"r²SCAN+rVV10": 0.0, "PBEsol": -0.1, "LDA": 0.0, "methods_agree_on_the_sign": "too close to tell"}, "the gap, in eV": {"r²SCAN+rVV10": 0.0, "PBEsol": 0.0, "LDA": 0.0, "HSE06": 0.0, "dielectric-dependent hybrid": 0.0, "G₀W₀": 0.0, "methods_agree_on_the_sign": "too close to tell"}}, "second_code": {"method": "PBEsol in Quantum ESPRESSO 7.5, with PseudoDojo's norm-conserving potentials at 100 Ry, on VASP's PBEsol structure and k-points. It has its own optical permittivity, Born charges and forces, with the ions free only along VASP's responses to fields. A negative inverse means that this structure is unstable there.", "1000_over_each_principal_static_permittivity": {"VASP": [1.1, 3.4, 3.4], "Quantum ESPRESSO": [1.4, 3.8, 3.8]}, "mean_optical_permittivity": {"VASP": 7.8, "Quantum ESPRESSO": 7.68}, "its_pressure_less_VASP's_GPa": -0.6}, "r²SCAN+rVV10_structure": {"cell_A": [[4.584, 4.584, 0.0], [4.584, -4.584, 0.0], [-4.584, 0.0, -5.901]], "fractional_positions": {"Ti": "0.3750 0.8750 0.7500; 0.1250 0.6250 0.2500; 0.8750 0.3750 0.7500; 0.2500 0.2500 0.5000; 0.6250 0.1250 0.2500; 0.0000 0.0000 0.0000; 0.7500 0.7500 0.5000; 0.5000 0.5000 0.0000", "O": "0.3750 0.1794 0.7500; 0.3750 0.5706 0.7500; 0.0544 0.7500 0.5000; 0.4456 0.7500 0.5000; 0.1250 0.3206 0.2500; 0.1250 0.9294 0.2500; 0.1956 0.5000 0.0000; 0.8750 0.0706 0.7500; 0.8750 0.6794 0.7500; 0.5544 0.2500 0.5000; 0.9456 0.2500 0.5000; 0.6250 0.4294 0.2500; 0.3044 0.0000 0.0000; 0.6956 0.0000 0.0000; 0.6250 0.8206 0.2500; 0.8044 0.5000 0.0000"}}, "notes_on_the_results": {"doubts": ["In PBEsol a vibration is so flat that the space group, and the directions of any tilts or polarisation, aren't settled."]}, "run_times": ["a search with the learned potential PET-MAD, 2 runs (24 atoms): 63 to 92 s each on 16 vCPUs (AMD EPYC).", "PBEsol permittivity and Born charges by perturbation theory in Quantum ESPRESSO (24 atoms): 2,863 s on 16 vCPUs (AMD EPYC).", "PBEsol forces on displaced atoms in Quantum ESPRESSO, 3 runs (24 atoms): 558 to 861 s each on 16 vCPUs (AMD EPYC, Intel Xeon)."]}